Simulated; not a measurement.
{"formula": "Cu2O", "space_group": "Fd-3m", "property": "large polarons", "method": {"name": "r²SCAN, by Fröhlich's model and Feynman's solution of it, from the band masses, the Born charges and the vibrations at Γ", "program": "dft", "known_error": "In our tests on six simple semiconductors and halides, the electrons' coupling lay within 20% of the value that follows from measurements in five (listed by Devreese, arXiv:cond-mat/0004497) and was half of it in CuCl (whose measured phonon we took from memory), and holes, edges of d or f bands and compounds of Pb, Bi or Po weren't tested."}, "notes": ["Masses are in electron masses, at the polar phonons' energy from each band edge, and α is the Fröhlich coupling. The model leaves out short-range forces, which can trap a carrier whatever its α.", "The remaining notes are on the crystal's structure and ground state.", "r²SCAN binds monovalent Cu in oxides too weakly against divalent Cu and the metal, by about 0.1 eV for each Cu atom in our test against measurement. So it makes Cu₂O unstable against CuO and Cu, though the real one is stable.", "r²SCAN puts Cu's and Ag's filled d levels too high, so such a compound's gap is typically 0.8 to 1.5 eV too narrow, and can close."], "caution": "Some of these results are doubtful; see the notes after them.", "values": {"electron_frohlich_coupling": 0.168, "electron_polaron_binding_meV": 10.0, "electron_polaron_mass_m_e": 1.1, "hole_frohlich_coupling": 0.204, "hole_polaron_binding_meV": 12, "hole_polaron_mass_m_e": 1.7, "mean_longitudinal_polar_phonon_meV": 59}, "structure": {"origin_choice": 2, "cell": {"a": 8.374}, "sites": [["Cu", "16c", 0, 0, 0], ["O", "8a", 0.125, 0.125, 0.125]], "relaxed_in": "r²SCAN", "starting_structure": "a calculated one from the Open Quantum Materials Database"}, "ground_state": {"method": "r²SCAN", "program": "dft", "energy_above_hull_meV_per_atom": 241, "magnetic_order": "none"}, "notes_on_the_results": {"notes": ["ε∞ is 3.21 and ε₀ is 3.32, and 1/ε∞ − 1/ε₀, as a mean over directions, is 0.0102. The longitudinal polar modes that screen most lie between 18 and 87 meV. One mean stands for them only roughly.", "Electrons, at Γ: the conductivity mass is 1.1, and α uses ⟨√m⟩² = 1.1. Summed over the polar modes, α is 0.17, and with a mean phonon of 59 meV the length √(ħ/2mω) is 7.8 Å. The polaron is bound by 10 meV, and its mass is 1.1.", "Holes, at Γ: the conductivity mass is 1.6, and α uses ⟨√m⟩² = 1.6, over 3 bands. Summed over the polar modes, α is 0.20, and with a mean phonon of 59 meV the length √(ħ/2mω) is 6.4 Å. The polaron is bound by 12.1 meV, and its mass is 1.7.", "With so narrow a calculated gap, ε∞ and a light band's mass can be far off, and the polarons' values with them.", "The remaining notes are on the crystal's structure and ground state.", "Another structure of this formula, a measured one (COD 9007497) in space group Pn-3m, lies 215 meV per atom below the crystal."]}, "run_times": {"this_property": ["r²SCAN DFPT Γ-point phonons, permittivity and Born charges with their ground state (6 atoms, 6×6×6 k-mesh, further k-points of its own for the field's response): 20 s on 16 vCPUs (AMD EPYC).", "r²SCAN single point with band energies (6 atoms, 4×4×4 k-mesh, bands at 49 k-points): 7 s on 4 vCPUs (AMD EPYC).", "Together these used 5.8 vCPU-minutes."]}}